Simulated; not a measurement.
{"subject": "Diffusion of one Ag adatom on bare monoclinic HfO₂(-111)", "series": ["Adatoms on bare monoclinic HfO₂(-111), in which the adatom changes", "Ag adatoms on bare faces of compounds and semiconductors, in which the substrate changes"], "substrate": "The cell has Hf₃₆O₇₂ and one adatom, in 11.87 × 12.09 Å at 114°, and is 24.3 Å high. The slab was cut from the bulk crystal, with 3 trilayers, of which the lowest is held. Its back is bare. Its lattice constants are r²SCAN+rVV10's. The clean slab was relaxed in each semilocal method, also from one random shake, which found nothing lower by over 0.02 eV.", "method": {"r²SCAN+rVV10": "Plane-wave PAW in the DFT code, with a cutoff of 570 eV (the middle of a smooth one), 2 × 2 k-points centred on Γ, Gaussian smearing of 0.01 eV extrapolated to zero, and a dipole correction. Spin is collinear, with a free moment. Each site and saddle is converged to 0.03 eV/Å on DFT's own forces, and each saddle's DFT curvature along its path is negative or nearly zero, unless a doubt says otherwise. Forces had an SCF tolerance of 1e-6 eV an atom, which is looser than the default. Each energy had the default, and the program's search for lower electronic states.", "rev-vdW-DF2": "Converged in the same way in the same cell, with a cutoff of 510 eV. r²SCAN+rVV10's points didn't give its barriers, so it had a search of its own, from those paths.", "PBEsol": "Converged in the same way in the same cell, with a cutoff of 510 eV. Its points began at r²SCAN+rVV10's, and it had no search of its own for other sites or paths.", "HSE06+D3(BJ)": "Single points on r²SCAN+rVV10's structures, at 510 eV, with the search for lower electronic states. D3 has its published weights, under which its coefficients can jump along a path, so the barriers are HSE06's without it. Only each route's highest saddle was repeated.", "search": "The learned potential PET-MAD-S v1.6.0 and then PET-OMat-S v1.0.0, corrected to this case's 162 r²SCAN+rVV10 points, proposed the structures. From 31 unlike places it found 7 sites and traced 12 paths between sites. Exchange with the surface's atoms isn't covered. Every energy here is DFT's, but which sites a saddle joins, and the stability of each point in other directions, rest on that corrected potential. One more round let routes stop at minima beneath the surface that lie above the lowest site, and gave no clearly lower route on the corrected potential.", "left_out": "The energies have no zero-point or thermal part, and no spin–orbit coupling. The cell is neutral, and the surface has no defects but those named."}, "known_errors": ["Against 87 measured barriers on flat faces, mostly of metals, r²SCAN+rVV10's median error is 26% (0.08 eV), more often too high than too low, which misses our mark of 20%. Between cases that share an adatom or a substrate and differ by over 0.1 eV, it has the right order in 169 of 186 pairs, with a mean error of 47% of the mean difference. The measurements have errors too, and those of different laboratories sometimes differ severalfold. Only 9 of them aren't on metals (Ge(001), Si(001), TiO2(110), graphene), and there the median error is 31% (0.09 eV), or 26% in PBEsol.", "Against 26 measured adsorption energies of metal atoms, nearly all on metals, r²SCAN+rVV10's median error is 26% (0.53 eV; always guessing the measured median gives 15%), and it binds too strongly in 21. That misses our mark of 10%.", "A harder search from other starts, begun on another potential, was made for 19 random cases of this sort (4 slower ones, on the less symmetric faces above all, had not ended, and may do worse). It changed 1 of 18 barriers by over 0.03 eV (+0.12 eV), and 3 more had a value in only one of the searches. Rearranged structures are only met by chance, and it met one over 0.1 eV below the usual search's lowest in 4 of those cases. In one its lowest site was 0.1 eV (3%) lower.", "Thicker or wider slabs of this sort weren't tried with an adatom."], "meanings": "An adsorption energy is from the clean slab and the free atom, and is negative where the atom binds. A barrier for hopping is the highest saddle on the lowest route that was found from the adatom's lowest site to a copy of it, less that site's energy. A structure counts as rearranged, and not as a site, if an atom of the slab has left its place, or if the adatom lies over 2 Å below where it would touch the slab from above (by covalent radii).", "energies_eV": {"barrier for hopping, in the easiest direction": {"r²SCAN+rVV10": 0.344, "rev-vdW-DF2": 0.255, "PBEsol": 0.298, "HSE06": 0.179}, "barrier for hopping, in any other direction": {"r²SCAN+rVV10": 0.348, "rev-vdW-DF2": 0.269, "PBEsol": 0.298, "HSE06": 0.204}, "adsorption energy": {"r²SCAN+rVV10": -0.984, "rev-vdW-DF2": -0.69, "PBEsol": -0.766, "HSE06+D3(BJ)": -0.812}}, "agreement_between_methods": ["The barrier for hopping spans 0.165 eV among these 4 methods, or 61% of their mean size.", "The adsorption energy spans 0.294 eV among these 4 methods, or 36% of their mean size.", "They agree on the sign of each energy that more than one of them gives."], "rates_per_second": {"about": "At 25, 100, 250 and 400 °C, for crossing one copy of that saddle from the site that its barrier counts from, by transition-state theory with no tunnelling or recrossing. Every method takes r²SCAN+rVV10's prefactors, which treat the adatom alone, on a held slab, as a quantum harmonic oscillator. The prefactors haven't been checked against measurements, and an error of 0.1 eV in a barrier changes a rate 49-fold at 25 °C and 5.6-fold at 400 °C.", "hopping, in the easiest direction": {"prefactor": "2.4e12, 2.4e12, 2.3e12, 2.3e12 (from vibrations of 1.1, 2.2 and 3.0 THz at the site, and 1.1 and 2.8 THz across the saddle)", "r²SCAN+rVV10": "3.6e6, 5.3e7, 1.1e9, 6.2e9", "rev-vdW-DF2": "1.2e8, 8.5e8, 8.2e9, 2.9e10", "PBEsol": "2.2e7, 2.2e8, 3.2e9, 1.4e10", "HSE06": "2.2e9, 9.0e9, 4.4e10, 1.1e11", "fastest_over_slowest": "6.2e2, 1.7e2, 39, 17"}, "hopping, in any other direction": {"prefactor": "3.0e12, 3.0e12, 3.0e12, 3.0e12 (from vibrations of 1.1, 2.2 and 3.0 THz at the site, and 0.9 and 2.6 THz across the saddle)", "r²SCAN+rVV10": "3.9e6, 5.9e7, 1.3e9, 7.3e9", "rev-vdW-DF2": "8.5e7, 6.9e8, 7.6e9, 2.9e10", "PBEsol": "2.7e7, 2.8e8, 4.0e9, 1.7e10", "HSE06": "1.1e9, 5.2e9, 3.2e10, 8.8e10", "fastest_over_slowest": "2.7e2, 88, 24, 12"}}, "routes_in_r²SCAN+rVV10": {"barrier for hopping, in the easiest direction": "On the corrected potential the route has 4 moves, of 3.1, 2.1, 0.5 and 2.2 Å, and advances by (-6.3, -3.7) Å.", "barrier for hopping, in any other direction": "On the corrected potential the route has 8 moves, of 2.2, 0.5, 2.0, 1.5, 2.1, 2.1, 0.5 and 2.2 Å, and advances by (-5.6, 3.7) Å."}, "sites_and_saddles_in_r²SCAN+rVV10": {"lowest site": {"nearest_neighbours_A": "1 O at 2.28, 1 O at 2.85, 1 Hf at 2.94, 1 O at 3.20, 1 O at 3.27, 1 O at 3.51, 1 Hf at 3.52", "height_over_the_clean_slab's_outermost_atom_A": 1.15, "most_displaced_atom_of_the_slab": "O, by 0.22 Å", "adatom's_Bader_charge_e": 0.05, "adatom's_Hirshfeld_moment_muB": 0.61, "cell's_moment_muB": 1.0, "highest_filled_and_lowest_empty_level_at_the_sampled_k_points_from_the_vacuum_eV": {"r²SCAN+rVV10": [-4.56, -3.37], "HSE06+D3(BJ)": [-4.58, -2.99]}, "atoms_around_the_adatom_A": "Ag 0.00 0.00 0.00; O -1.15 -1.61 -1.12; O -1.47 0.85 -2.29; Hf 0.52 1.41 -2.53; O 2.47 1.00 -1.77; O 0.93 -0.58 -3.09; O 1.77 -2.58 -1.59; Hf -2.72 -0.79 -2.08; Hf -0.07 -2.50 -2.60; Hf 2.98 -1.04 -2.31; O -0.63 3.19 -2.25"}, "saddle of the hop in the easiest direction": {"energy_over_the_lowest_site_eV": 0.344, "nearest_neighbours_A": "1 O at 2.30, 1 Hf at 3.02", "height_over_the_clean_slab's_outermost_atom_A": 1.84, "most_displaced_atom_of_the_slab": "O, by 0.08 Å", "adatom's_Bader_charge_e": 0.01, "adatom's_Hirshfeld_moment_muB": 0.74, "cell's_moment_muB": 1.0, "highest_filled_and_lowest_empty_level_at_the_sampled_k_points_from_the_vacuum_eV": {"r²SCAN+rVV10": [-4.42, -3.24], "HSE06+D3(BJ)": [-4.37, -2.88]}, "adatom's_rough_share_of_the_motion_along_the_path": 0.98, "atoms_around_the_adatom_A": "Ag 0.00 0.00 0.00; O 0.37 -1.33 -1.83; Hf -1.22 -0.45 -2.73; O 0.08 1.20 -2.85; O -2.34 1.44 -2.31; O -2.39 -2.33 -2.39; Hf 1.43 -2.16 -3.29"}, "saddle of the hop in another direction": {"energy_over_the_lowest_site_eV": 0.348, "nearest_neighbours_A": "1 O at 2.36, 1 O at 2.72, 1 Hf at 3.11", "height_over_the_clean_slab's_outermost_atom_A": 1.75, "most_displaced_atom_of_the_slab": "O, by 0.06 Å", "adatom's_Bader_charge_e": 0.01, "adatom's_Hirshfeld_moment_muB": 0.73, "cell's_moment_muB": 1.0, "highest_filled_and_lowest_empty_level_at_the_sampled_k_points_from_the_vacuum_eV": {"r²SCAN+rVV10": [-4.32, -3.24], "HSE06+D3(BJ)": [-4.26, -2.88]}, "adatom's_rough_share_of_the_motion_along_the_path": 0.96, "atoms_around_the_adatom_A": "Ag 0.00 0.00 0.00; O 1.41 0.74 -1.74; O -1.33 -0.29 -2.35; Hf -0.15 1.63 -2.64; O 1.27 -1.75 -2.88; Hf -0.76 -2.33 -2.90; Hf 2.47 -0.10 -3.20"}, "other site 1": {"energy_over_the_lowest_site_eV": 0.079, "nearest_neighbours_A": "1 O at 2.36, 1 O at 2.77, 1 O at 2.82, 1 Hf at 2.98, 1 Hf at 3.54", "height_over_the_clean_slab's_outermost_atom_A": 1.29, "most_displaced_atom_of_the_slab": "O, by 0.18 Å", "adatom's_Bader_charge_e": 0.05, "adatom's_Hirshfeld_moment_muB": 0.65, "cell's_moment_muB": 1.0, "highest_filled_and_lowest_empty_level_at_the_sampled_k_points_from_the_vacuum_eV": {"r²SCAN+rVV10": [-4.52, -3.3]}, "atoms_around_the_adatom_A": "Ag 0.00 0.00 0.00; O 0.79 1.81 -1.29; O 0.70 -0.59 -2.61; O -1.91 0.94 -1.85; Hf -1.32 -1.19 -2.39; Hf 1.93 1.05 -2.78; Hf -0.71 2.77 -2.23; O -0.07 -2.93 -2.25; Hf 1.83 -2.39 -2.75; O -2.51 -2.75 -1.74"}}, "in_the_other_searches": {"rev-vdW-DF2": {"lowest site": {"nearest_neighbours_A": "1 O at 2.33, 1 O at 2.93, 1 Hf at 3.00, 1 O at 3.21, 1 O at 3.37, 1 O at 3.56, 1 Hf at 3.57", "size_of_the_adatom's_moment_muB": 0.61}, "saddle of the easiest hop": {"nearest_neighbours_A": "1 O at 2.36, 1 Hf at 3.12", "size_of_the_adatom's_moment_muB": 0.73}}}, "clean_surface": {"band_edges_on_a_Γ_centred_2x2_mesh_from_the_vacuum_eV": {"r²SCAN+rVV10": [-6.84, -2.36], "HSE06+D3(BJ)": [-7.53, -1.91]}, "the_same_at_the_k_points_of_the_adatom's_runs,_which_can_miss_the_edges": {"r²SCAN+rVV10": [-6.84, -2.36], "HSE06+D3(BJ)": [-7.53, -1.91]}}, "free_atom": {"moment_muB": {"r²SCAN+rVV10": 1.0, "rev-vdW-DF2": 1.0, "PBEsol": 1.0, "HSE06+D3(BJ)": 1.0}}, "run_times": ["r²SCAN+rVV10 relaxation of a clean slab (108 atoms): 314 s on 16 vCPUs (AMD EPYC).", "search for sites and paths on the learned potential PET-MAD-S v1.6.0 (109 atoms): 1,177 s on 16 vCPUs (AMD EPYC).", "r²SCAN+rVV10 single points that steer the search in the DFT code, 35 runs (109 atoms): 124 to 707 s each on 16 vCPUs (AMD EPYC, AMD EPYC 9755, Intel Xeon, Intel Xeon 6975P-C, Intel Xeon Platinum 8488C).", "search for sites and paths on the learned potential PET-OMat-S v1.0.0, corrected to the DFT points so far, 14 runs (109 atoms): 329 to 3,215 s each on 16 vCPUs (AMD EPYC, Intel Xeon).", "r²SCAN+rVV10 points that settle a minimum, and its search for lower states, in the DFT code, 2 runs (109 atoms): 616 to 2,415 s each on 16 vCPUs (AMD EPYC, AMD EPYC 9755).", "r²SCAN+rVV10 points that settle a saddle, and its search for lower states, in the DFT code, 9 runs (109 atoms): 1,064 to 7,107 s each on 16 vCPUs (AMD EPYC, Intel Xeon).", "r²SCAN+rVV10 single point of a clean slab, with the search for lower states, in the DFT code (108 atoms): 227 s on 16 vCPUs (AMD EPYC).", "r²SCAN+rVV10 states of a free atom in the DFT code (1 atoms): 38 s on 8 vCPUs (AMD EPYC).", "r²SCAN+rVV10 single point of a clean slab, for its band edges, in the DFT code (108 atoms): 9 s on one H200.", "r²SCAN+rVV10 single points for the adatom's vibrations in the DFT code, 3 runs (109 atoms): 571 to 971 s each on 16 vCPUs (AMD EPYC, AMD EPYC 9755, Intel Xeon).", "rev-vdW-DF2 relaxation of a clean slab, 2 runs (108 atoms): 100 to 185 s each on 16 vCPUs (AMD EPYC, Intel Xeon 6975P-C).", "rev-vdW-DF2 single point of a clean slab, with the search for lower states, in the DFT code (108 atoms): 292 s on 16 vCPUs (Intel Xeon).", "rev-vdW-DF2 states of a free atom in the DFT code (1 atoms): 23 s on 8 vCPUs (AMD EPYC).", "rev-vdW-DF2 points that settle a minimum, and its search for lower states, in the DFT code, 4 runs (109 atoms): 416 to 1,040 s each on 16 vCPUs (AMD EPYC, Intel Xeon).", "rev-vdW-DF2 points that settle a saddle, and its search for lower states, in the DFT code, 16 runs (109 atoms): 256 to 4,585 s each on 16 vCPUs (AMD EPYC, Intel Xeon).", "rev-vdW-DF2 single points that steer the search in the DFT code, 29 runs (109 atoms): 58 to 719 s each on 16 vCPUs (AMD EPYC, AMD EPYC 9755, Intel Xeon, Intel Xeon 6975P-C).", "PBEsol relaxation of a clean slab, 2 runs (108 atoms): 100 to 491 s each on 16 vCPUs (Intel Xeon, Intel Xeon 6975P-C).", "PBEsol single point of a clean slab, with the search for lower states, in the DFT code (108 atoms): 836 s on 16 vCPUs (Intel Xeon).", "PBEsol states of a free atom in the DFT code (1 atoms): 12 s on 8 vCPUs (AMD EPYC).", "PBEsol points that settle a minimum, and its search for lower states, in the DFT code, 2 runs (109 atoms): 341 to 428 s each on 16 vCPUs (AMD EPYC).", "PBEsol points that settle a saddle, and its search for lower states, in the DFT code, 5 runs (109 atoms): 238 to 2,842 s each on 16 vCPUs (AMD EPYC).", "HSE06+D3(BJ) single point of a clean slab, with the search for lower states, in the DFT code (108 atoms): 1,748 s on 32 vCPUs (AMD EPYC).", "HSE06+D3(BJ) states of a free atom in the DFT code (1 atoms): 24 s on 8 vCPUs (AMD EPYC).", "HSE06+D3(BJ) single point of a clean slab, for its band edges, in the DFT code (108 atoms): 179 s on 32 vCPUs (AMD EPYC).", "HSE06+D3(BJ) single points, with the search for lower states, in the DFT code (109 atoms): 179 s on one H100."]}